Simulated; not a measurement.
{"formula": "LaAgAl6", "space_group": "P4/mmm", "property": "optical response and colour of a metal", "method": {"name": "r²SCAN", "program": "dft", "known_error": "In our tests on 21 metals, its reflectance near 633 nm missed the measured one by 4 percentage points in the median, but by 19 to 28 in copper, TiN and AuAl₂, and in an earlier test by 38 in VN."}, "notes": ["The spectrum is that of independent particles, without local fields or spin–orbit coupling. The free electrons' damping isn't calculated, but taken as 0.1 eV. The transitions between bands are smeared by 0.1 eV, and their lifetimes, which would smooth peaks and dips, are left out.", "A reflectance is a flat surface's at normal incidence, and the colour is that of its mirror reflection in daylight. They and ε are means over polarisations. The film is free-standing and has that mean ε, and the sunlight is AM1.5G. The sphere is far smaller than the wavelength, and a value for a range is a mean over photon energy. The dip is the lowest clear local minimum from 390 to 750 nm, and its place is only rough.", "r²SCAN misplaces the f levels of La, so the transitions from or to them are unreliable.", "The lowest plasmon is taken as the first energy at which ε₁ rises through zero with an ε₂ under 2, or under 5 if that zero is sharp. The strongest peak of energy loss can lie far higher. Over 8 eV ε₁ often grazes zero, so the plasmon can be many eV wide, and another zero could have counted. Its energy hasn't been tested against measurement."], "structure": {"cell": {"a": 4.469, "c": 8.15}, "sites": [["La", "1a", 0, 0, 0], ["Ag", "1b", 0, 0, 0.5], ["Al", "2h", 0.5, 0.5, 0.1538], ["Al", "4i", 0, 0.5, 0.3283]], "relaxed_in": "r²SCAN", "starting_structure": "a calculated one from the Alexandria database"}, "values": {"unscreened_plasma_energy_of_free_electrons_eV": 3.87, "least_unscreened_plasma_energy_over_polarisations_eV": 3.05, "polarisation_of_plasmon_and_onset": "across c", "lowest_plasmon_eV": 13.1, "interband_onset_eV": null, "reflectance_percent": {"450 nm": 63, "550 nm": 58, "633 nm": 55, "650 nm": 55}, "permittivity_at_633_nm": {"ε1": 3.8, "ε2": 25}, "dip_in_reflectance": {"wavelength_nm": 660, "reflectance_percent": 55}, "interband_ε2": {"0.5 eV": 86, "0.75 eV": 44, "1 eV": 34, "1.25 eV": 30, "1.5 eV": 28, "2 eV": 26, "3 eV": 22, "5 eV": 5.0}, "colour_CIELAB": {"L*": 81, "a*": 0, "b*": -4, "C*": 4}, "sunlight_absorbed_by_an_opaque_piece_percent": 38, "daylight_through_a_10_nm_film_percent": 16, "width_of_hyperbolic_range_eV": 0.0, "absorption_of_a_small_sphere_in_water_um2_per_um3": {"400 to 700 nm": 9.9, "700 to 1350 nm": 4.7}, "mean_interband_ε2_from_800_to_2500_nm": 39}, "ground_state": {"method": "r²SCAN", "program": "dft", "energy_above_hull_meV_per_atom": 31, "magnetic_order": "none"}, "notes_on_the_results": {"notes": ["The free electrons' plasma energy is 3.87 eV (4.2 across c and 3.0 along c). The plasmon is given for light polarised across c, where the crystal conducts best. That polarisation's ε₁ first rises through zero at 1.79 eV, but with an ε₂ of 23 that is too damped to count as a plasmon. The lowest zero that is sharp, or has little loss, is the plasmon at 13.10 eV.", "For light polarised across c, the ε₂ of the transitions between bands is already over 1 at 0.3 eV, the lowest energy that is looked at, so no onset is given. A clear window, in which it stays under 1 just above the plasmon, is looked for only where the plasmon lies under 5 eV.", "The absorption of a small sphere of it in water has no strong, clear peak between 0.5 and 5 eV, but rises to 75 μm² per μm³ by 5 eV. The sphere's plasmon needs ε₁ near −3.5 and a small ε₂.", "From 0.85 eV to 1.79 eV, ε₁ is negative for one polarisation and positive for another, and that is the widest of several such stretches. But to count as hyperbolic it has to be larger in size than ε₂ in both, and no such range is 0.05 eV wide. Within that stretch it comes nearest at 1.08 eV, where ε is −14 + 36i across c and 11 + 28i along c."]}, "run_times": {"this_property": ["r²SCAN single point with independent-particle optics (8 atoms, 384 k-points, 192-point k-mesh for the optics, 84 bands, k·p interpolation between the k-points): 57 s on 4 vCPUs (AMD EPYC)."]}}